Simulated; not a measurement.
{"formula": "Sr6Sn2O", "space_group": "P2_1/c", "property": "refractive index and optical absorption", "method": {"name": "r²SCAN by independent particles, moved to HSE06's gap, without excitons, local fields, phonons or spin–orbit coupling", "program": "dft", "known_error": "In our tests on 54 crystals with direct gaps over 1.2 eV, it missed the refractive index measured below the gap by 3% on average, while Abbe numbers were about a quarter too high, and absorption near the edge was often only half the measured."}, "caution": "Some of these results are doubtful; see the notes after them.", "structure": {"cell": {"a": 7.499, "b": 7.459, "c": 12.954, "beta": 125.36}, "sites": [["Sr", "4e", 0.1986, 0.2381, 0.4749], ["Sr", "4e", 0.2357, 0.7244, 0.4743], ["Sr", "4e", 0.2921, 0.0028, 0.2428], ["Sn", "4e", 0.2473, 0.0127, 0.7498], ["O", "2a", 0, 0, 0]], "relaxed_in": "r²SCAN", "starting_structure": "a calculated one from the Alexandria database"}, "values": {"refractive_index_at_long_wavelengths": 3.8, "electronic_permittivity": 14.4, "refractive_index_at_589_nm": 3.81, "refractive_index_at_589_nm_by_polarisation": {"along b": 3.71, "at 19° from c": 3.81, "at 16° from a": 3.91}, "birefringence_at_long_wavelengths": 0.03, "birefringence_at_589_nm": 0.198, "abbe_number": null, "onset_of_direct_absorption_at_1_per_μm_eV": 0.72, "onset_above_band_gap_eV": 0.25, "onset_of_direct_absorption_at_10_per_μm_eV": 1.07, "direct_absorption_at_589_nm_per_μm": 42, "efficiency_of_an_ideal_solar_cell_0.5_μm_thick_by_direct_absorption_percent": 11.7}, "ground_state": {"method": "r²SCAN", "program": "dft", "energy_above_hull_meV_per_atom": 69, "magnetic_order": "none"}, "notes_on_the_results": {"notes": ["Every transition is moved up by 0.13 eV, which makes the least direct gap 0.70 eV, as in HSE06. The band gap in HSE06 is 0.47 eV, and without phonons nothing is absorbed between the two.", "The transition across r²SCAN's least direct gap, at Γ, is allowed: its Kane energy 2|p|²/m is 2.15 eV, as a mean over polarisations. Several states lie at each end, and the Kane energy is summed over those at one end. Another strong transition lies only 0.06 eV higher, and isn't counted.", "The polarisations' onsets lie close together: their spread, from where one reaches 1 per μm to where all do, is 0.02 eV.", "Up to 8 eV, the mean ε₂, smoothed, has a peak of 17 at 2.3 eV.", "Light of 589 nm lies above the direct gap, so the index there is the real part of a complex one, which we haven't tested and which can change fast with the wavelength. The mean index doesn't rise from 656 nm to 486, where it is 3.73 and 2.78, so it has no Abbe number.", "Sunlight (AM1.5G) offers 66.8 mA/cm² above the band gap of 0.47 eV, of which a film 500 nm thick on a mirror, with no reflection at its front, absorbs 59.5 by direct transitions. With only the radiative loss of a perfect absorber with that gap, a film's efficiency would be 11.7%.", "Spin–orbit coupling, which is left out, narrows the least direct gap by 0.09 eV, and may move the onsets by as much.", "The onsets share the error of HSE06's gap. In our tests on 27 semiconductors to which it gave under 1 eV, HSE06 missed the measured gap by 0.2 eV on average.", "The remaining notes are on the crystal's structure and ground state.", "In r²SCAN, a gap as narrow as this crystal's is often half the real one, or less."]}, "run_times": {"this_property": ["HSE06 single point with band energies, 2 runs (18 atoms, 24 k-points): 42 s (bands at 4 k-points) and 48 s (bands at 6 k-points) on 32 vCPUs (AMD EPYC).", "r²SCAN single point with independent-particle optics, 2 runs (18 atoms, 60 k-points): 25 s (1 k-point for the optics, 90 empty bands) and 24 min (162 empty bands) on 16 vCPUs.", "Together these used 7.2 vCPU-hours."]}}